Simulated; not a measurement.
{"formula": "NaTl2PuCl6", "space_group": "P2_1/c", "property": "orbital make-up of the electronic states", "method": {"name": "r²SCAN+U (U = 1 eV on Pu), with Löwdin's projections of the states", "program": "dft", "known_error": "We haven't tested it with a U on an f shell, and without a U another choice of orbitals often changes a share by 10 to 60% of itself, and typically moves a centre by 0.1 eV, or by 0.3 for an early metal's d and 0.7 for a metal's p."}, "notes": ["The DFT code projects the states on free atoms' orbitals, made orthogonal by Löwdin's method, and our own script averages over energy, so counts and shares are approximate.", "A shell's centre is the mean energy of the middle 80% of its filled states, over all its element's atoms, and its marks are the means around their 10% and 90% points. Its count includes its share of the bonds, so a formally empty shell has one too.", "Energies are from the valence-band top, and states are counted down to −12 eV, or −17 for Tl 6s, Tl 6p, Pu 6d and Cl 3p. A shell may have gaps between its marks, so its centre is a mean and needn't be a level. Weight in a distant band can pull a mark far out, and the centre too.", "The U lowers the filled states of the shell that it acts on and raises the empty ones, so these figures depend on its size.", "In reality the 5f states of Pu are much changed by spin–orbit coupling and by correlation, which are left out, so their figures are only a rough guide.", "The shares of the highest filled and the lowest empty state are means over any states that are degenerate with them. Those within 0.3 eV can differ, since a flatter band nearby can outweigh that state.", "The rest of the states lies in shells that aren't named, such as most elements' outer s, or in no orbital, as between the atoms. Most metals' empty p shells aren't projected on, so their neighbours' counts and shares take in part of that weight.", "The d shell of Pu is wide enough to take in part of the neighbours' states, so its weight in the filled states can be too high.", "These states are calculated without spin–orbit coupling, which would split Tl 6p.", "The remaining notes are on the crystal's structure and ground state.", "With spin–orbit coupling a gap in r²SCAN+U is usually too narrow, so it needn't be nearer the real one than the gap without.", "r²SCAN+U can choose the wrong magnetic order, or give one to a crystal that really has none."], "caution": "The crystal's structure or ground state is in some doubt; see the notes after the results.", "values": {"filled_shells": {"Tl 6s": {"electrons_per_atom": 1.9, "centre_eV": -3.83, "lower_mark_eV": -5.1, "upper_mark_eV": -1.4}, "Tl 6p": {"electrons_per_atom": 0.6, "centre_eV": null, "lower_mark_eV": null, "upper_mark_eV": -2.3}, "Pu 6d": {"electrons_per_atom": 1.8, "centre_eV": null, "lower_mark_eV": null, "upper_mark_eV": -2.6}, "Pu 5f": {"electrons_per_atom": 5.2, "centre_eV": -0.55, "lower_mark_eV": -2.3, "upper_mark_eV": 0.0}, "Cl 3p": {"electrons_per_atom": 5.4, "centre_eV": -2.69, "lower_mark_eV": -3.8, "upper_mark_eV": -1.8}}, "shares_within_0.3_eV_of_the_valence_band_top_percent": {"Pu 5f": 92, "Cl 3p": 7, "the rest": 1}, "shares_within_0.3_eV_of_the_conduction_band_bottom_percent": {"Pu 5f": 92, "Cl 3p": 6, "the rest": 1}, "shares_of_the_highest_filled_state_percent": {"Pu 5f": 98, "Tl 6s": 1}, "shares_of_the_lowest_empty_state_percent": {"Pu 5f": 92, "Cl 3p": 5, "Tl 6p": 1, "the rest": 2}, "other_spins_edge_below_the_valence_band_top_eV": 1.27, "other_spins_edge_above_the_conduction_band_bottom_eV": 1.56, "top_and_bottom_have_opposite_spins": false}, "structure": {"cell": {"a": 7.293, "b": 7.744, "c": 12.741, "beta": 124.02}, "sites": [["Na", "2a", 0, 0, 0], ["Tl", "4e", 0.2241, 0.0726, 0.7475], ["Pu", "2d", 0.5, 0, 0.5], ["Cl", "4e", 0.1491, 0.1916, 0.4543], ["Cl", "4e", 0.2615, 0.7015, 0.4509], ["Cl", "4e", 0.3504, 0.024, 0.2514]], "relaxed_in": "r²SCAN+U (U = 1 eV on Pu)", "starting_structure": "a calculated one from the Alexandria database"}, "ground_state": {"method": "r²SCAN+U", "program": "dft", "energy_above_hull_meV_per_atom": 23, "magnetic_order": "ferromagnetic", "kind_of_order_is_decided_in_this_method": false}, "notes_on_the_results": {"notes": ["Part of Tl 6p lies far down, among the s bands, which pull its lower mark down to −14.8 eV, and can pull its centre too, which comes out at −4.78 eV, so neither is given as a value.", "Part of Pu 6d lies far down, among the s bands, which pull its lower mark down to −14.9 eV, and can pull its centre too, which comes out at −5.94 eV, so neither is given as a value.", "The remaining notes are on the crystal's structure and ground state.", "The ground state's moments on plutonium are the spins alone, without the orbital moments that spin–orbit coupling brings. The real moments on plutonium, and their order, may be quite different, or they may vanish.", "The magnetic order is undecided, since the lowest states are too close to rank with confidence. The spins lie 7.3 Å or more apart and hardly couple, so they would be paramagnetic at all but the lowest temperatures.", "The electrons with a U may settle in several states, and this is the lowest that a search found in this cell."]}, "run_times": {"this_property": ["r²SCAN+U single point with density of states (20 atoms, 48 k-points, 336-point k-mesh for the density of states, spin-polarised): 3.0 min on 16 vCPUs (Intel Xeon)."]}}